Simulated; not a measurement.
{"formula": "EuNiF5", "space_group": "C2/c", "property": "relaxed structure and formation energy", "method": {"name": "r²SCAN+U (U = 2.4 eV on Ni)", "program": "dft", "known_error": "On oxides and halides with a U in our tests, it missed measured formation enthalpies by 0.03 eV per atom and volumes by 1% on average. Its competing phases and elements may have used any of our builds. Put on one zero, their energies agreed within 0.13 meV per atom in nine of ten, but about one magnetic run in fifty ended in another state."}, "notes": ["A learned potential took the relaxation's first steps, and DFT finished it. No distortion of lower symmetry was looked for, except any that an order of spins or orbitals brings, so the crystal may be unstable against one.", "The hull is built from a list of measured and predicted phases of these elements, in the same method. Most of those were relaxed by a learned potential and then loosely by DFT, which in a few left the potential's cell as it was.", "The energies of the metals with a U, and of O₂, F₂ and Cl₂, each have a shift that is fitted to measured formation enthalpies.", "In our tests on fluorides of Cr and Co, the method favoured the metal's higher valence by about 0.2 eV per metal atom, which bears on the energy above the hull.", "A label such as F1 counts that element's sites, in the structure's order.", "The formation energy is relative to distorted bcc Eu (antiferromagnetic in r²SCAN), Ni's fitted energy and F₂'s fitted energy.", "r²SCAN puts Eu's filled 4f levels too high, which narrows the gap of a compound of divalent Eu or closes it, and its volume can be 5% too small. It also binds trivalent Eu too weakly, by about 0.6 eV for each Eu atom beyond its usual error, in our test against measurement.", "Its gap is called direct or indirect in the zone of the magnetic cell, which is twice as large as the crystal's primitive cell and folds its bands.", "Beside the open 4f shell of trivalent Ce, Eu or Yb, the gap in r²SCAN+U usually opens at the 4f levels, and was 4 to 8 times too narrow in our tests on five oxides.", "r²SCAN+U can choose the wrong magnetic order, or give one to a crystal that really has none."], "caution": "Some of these results are doubtful; see the notes after them.", "values": {"formation_energy_eV_per_atom": -3.213, "energy_above_hull_meV_per_atom": 68, "band_gap_eV": 0.7, "gap_is_direct": true, "least_direct_gap_eV": 0.7, "density_g_per_cm3": 4.91, "volume_Å3_per_atom": 14.77, "magnetic_order": "antiferromagnetic", "kind_of_order_is_decided_in_this_method": true, "net_moment_μB_per_formula_unit": 0.0, "dimensions_of_bonding": 3, "is_polar": false, "nearest_neighbours_Å": {"Ni–F": 1.96, "Eu–F": 2.17}, "neighbours": {"Eu": "7 F at 2.17 to 2.39 Å [distorted EuF₇ pentagonal bipyramid]", "Ni": "6 F (2 at 1.96, 2 at 2.01 and 2 at 2.02 Å) [NiF₆ octahedron, angles 81 to 99°]", "F1": "2 Ni at 2.01 Å (146° apart) and 1 Eu at 2.34 Å", "F2": "1 Ni at 2.02 Å and 2 Eu at 2.32 and 2.39 Å", "F3": "1 Ni at 1.96 Å and 1 Eu at 2.17 Å"}, "shortest_distances_of_other_pairs_Å": {"Eu–Ni": 3.49, "Ni–Ni": 3.84, "Eu–Eu": 3.91}, "lowest_mixture_of_other_formulas": [{"formula": "EuF3", "space_group": "P6_3cm", "share_of_atoms": 0.571, "formation_energy_eV_per_atom": -4.011, "structure_is_by_analogy": true}, {"formula": "NiF2", "space_group": "P4_2/mnm", "share_of_atoms": 0.429, "formation_energy_eV_per_atom": -2.309, "structure_is_from": "the Materials Project"}], "energy_above_that_mixture_meV_per_atom": 68}, "structure": {"cell": {"a": 9.057, "b": 6.558, "c": 7.679, "beta": 114.91}, "sites": [["Eu", "4e", 0, 0.445, 0.25], ["Ni", "4a", 0, 0, 0], ["F", "4e", 0, 0.0884, 0.25], ["F", "8f", 0.0158, 0.3049, 0.9703], ["F", "8f", 0.2366, 0.0325, 0.6228]], "relaxed_in": "r²SCAN+U (U = 2.4 eV on Ni)", "before_relaxation": {"source": "a guess, made by putting other elements into another crystal's structure, and relaxing or resizing it with learned potentials", "space_group": "C2/c", "cell": {"a": 9.052, "b": 6.535, "c": 7.71, "beta": 114.92}, "sites": [["Eu", "4e", 0, 0.4464, 0.25], ["Ni", "4a", 0, 0, 0], ["F", "4e", 0, 0.088, 0.25], ["F", "8f", 0.0113, 0.3037, 0.9696], ["F", "8f", 0.2352, 0.0227, 0.6226]]}}, "notes_on_the_results": {"notes": ["Through its 7 F, Eu shares edges with 2 Eu and 2 Ni, and corners with 4 Ni. Through its 6 F, Ni shares edges with 2 Eu, and corners with 4 Eu and 2 Ni (Ni–F–Ni 146°).", "The EuF₃ in the mixture lies 3 meV per atom below a measured form, which is in space group Pnma (COD 1532444).", "Another structure of this formula, one built by analogy with a form of CaNiF₅, in space group P2_1/c, lies 3 meV per atom above the crystal, which counts as a tie, and its volume is about 2% smaller.", "The relaxed crystal is itself among the listed phases, one built by analogy with a form of CaNiF₅.", "Its Eu has a moment of about 6 μB, which marks it as trivalent, or nearly so. The real trivalent ion has no moment in its ground state, since its orbital moment, which is left out here, cancels its spin. r²SCAN+U also puts its one empty majority-spin 4f level at or just above the Fermi level, which closes any real gap or makes it far too narrow.", "In its magnetic order, a distortion strains the crystal by up to 0.6% and shifts atoms by up to 0.08 Å, which is averaged out in the structure that is given.", "Occupations of the d shells' natural orbitals, out of 1 for each spin, with U = 2.4 eV on Ni: Ni, majority 1.00 × 4, 0.98 and minority 1.00 × 3, 0.11, 0.09."]}, "run_times": {"relaxation_and_ground_state": ["The learned potential PET-OMat, first guess at the structure, which DFT may not use (14 atoms): 11 s on 4 vCPUs (AMD EPYC).", "r²SCAN+U single point, 6 runs (14 atoms, spin-polarised): from 10 s (48 k-points) to 39 s (60 k-points, light settings) on 4 vCPUs, summing to 2.5 min.", "r²SCAN+U single point, 12 runs (spin-polarised): from 12 s (28 atoms, 30 k-points, light settings) to 31 s (14 atoms, 240 k-points) on 16 vCPUs, summing to 4.0 min.", "r²SCAN+U relaxation, 2 runs (spin-polarised, 6 steps): 12 s (14 atoms, 100 k-points) and 2.8 min (28 atoms, 120 k-points) on 16 vCPUs.", "r²SCAN+U single point with band energies, 2 runs (28 atoms, 120 k-points, spin-polarised): 81 s (bands at 217 k-points) and 91 s (bands at 30 k-points) on 16 vCPUs.", "Together these used 2.8 vCPU-hours."]}}